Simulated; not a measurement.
{"formula": "CaMoO4", "space_group": "I4_1/a", "property": "vacancy", "of": {"defect": "O vacancy", "charge": 0}, "method": {"name": "r²SCAN supercell, relaxed in a fixed cell", "program": "dft", "known_error": "In 25 pure metals the vacancy's energy was 0.3 eV from the measured one on average and up to 1.1 eV off, and O's in twelve oxides 0.8 eV and up to 1.9; no alloy or metallic compound was checked, and of magnetic compounds only two oxides, whose O vacancies were 0.3 and 0.9 eV too high."}, "notes": ["It is in a supercell of 60 atoms that repeats every 10.0 Å.", "In the compound the chemical potential of O is at most its element's, and wherever it is lower, the vacancy costs less by as much.", "Only the neutral defect was calculated, though in a crystal with a gap a charged one may cost less.", "The remaining notes are on the crystal's structure and ground state.", "In a wide-gap oxide of Ti, V, Nb, Ta, Mo or W, the gap in r²SCAN is typically 0 to 15% below the measured edge of absorption, by our tests."], "caution": "The crystal's structure or ground state is in some doubt; see the notes after the results.", "values": {"formation_energy_with_its_atom_put_in_its_element_eV": 5.38, "the_same_with_no_atom_moved_eV": 5.55, "element_as": "O₂ molecules", "change_of_net_moment_muB": 0.0}, "structure": {"origin_choice": 2, "cell": {"a": 5.226, "c": 11.383}, "sites": [["Ca", "4a", 0, 0.25, 0.125], ["Mo", "4b", 0, 0.25, 0.625], ["O", "16f", 0.1506, 0.0075, 0.7097]], "relaxed_in": "r²SCAN", "starting_structure": "a measured one from the Crystallography Open Database"}, "ground_state": {"method": "r²SCAN", "program": "dft", "energy_above_hull_meV_per_atom": 0, "magnetic_order": "none"}, "notes_on_the_results": {"notes": ["Relaxing moves the nearest atom, Mo, by 0.03 Å outwards.", "The crystal's gap in r²SCAN is 3.80 eV, and the vacancy leaves 2.0 electrons in it, about 2.9 eV above the valence band.", "A learned potential (PET-OMat) gave DFT its first guess, and found no other low minimum by pushing the atoms around this vacancy.", "The remaining notes are on the crystal's structure and ground state.", "Learned potentials relaxed some other structures of this formula and put them higher, and DFT didn't calculate them, so one may still be lower."]}, "run_times": {"this_property": ["The learned potential PET-OMat, relaxations of a supercell with a vacancy (59 atoms, 1 defect position): 53 s on 16 vCPUs (Intel Xeon).", "r²SCAN relaxation in a fixed cell, 2 runs (2×2×2 k-mesh): 68 s (59 atoms, 7 steps) and 1.7 min (60 atoms, 4 steps) on 16 vCPUs.", "r²SCAN single point, 4 runs (59 atoms): from 23 s (2×2×2 k-mesh) to 77 s (2×2×2 k-mesh, spin-polarised) on 16 vCPUs, summing to 3.7 min.", "r²SCAN single point, 2 runs (12 atoms): 4 s (40 k-points) and 7 s (135 k-points) on 4 vCPUs.", "Together these used 2.0 vCPU-hours.", "Its runs, timed or not, include those on the perfect crystal, but not any shared ones behind its element's energy."]}}